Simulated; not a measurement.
{"formula": "Cu4TeSe3", "space_group": "Pmn2_1", "property": "plasma frequency and Fermi velocity", "method": {"name": "r²SCAN", "program": "The DFT code and BoltzTraP2 26.3.1", "known_error": "In our tests on 28 metals, its plasma frequencies missed the measured ones by 13% in the median and were mostly too high, most of all in the magnets Fe and FeSn, at 1.7 and 2.6 times the measured."}, "notes": ["BoltzTraP2 interpolated the bands from 1889 irreducible k-points. The sums over the Fermi surface are at 300 K, without spin–orbit coupling. The plasma frequency is Drude's, unscreened. All electrons are taken to have one mean free path λ, which isn't calculated. Correlations that make electrons heavier are left out."], "values": {"plasma_frequency_eV": 3.78, "rms_fermi_velocity_1e5_m_per_s": 4.04, "resistivity_times_mean_free_path_1e-16_ohm_m2": 15.0, "lowest_plasma_frequency_eV": 3.63, "highest_plasma_frequency_eV": 4.06, "resistivity_times_mean_free_path_along_best_axis_1e-16_ohm_m2": 13.0, "resistivity_times_mean_free_path_along_worst_axis_1e-16_ohm_m2": 16.5}, "structure": {"cell": {"a": 7.696, "b": 6.584, "c": 6.69}, "sites": [["Cu", "2a", 0, 0.1654, 0], ["Cu", "2a", 0, 0.8101, 0.4765], ["Cu", "4b", 0.2359, 0.6565, 0.9767], ["Te", "2a", 0, 0.1644, 0.6237], ["Se", "2a", 0, 0.8294, 0.1259], ["Se", "4b", 0.2497, 0.3313, 0.1252]], "relaxed_in": "r²SCAN", "starting_structure": "a calculated one from the Alexandria database"}, "ground_state": {"method": "r²SCAN", "program": "dft", "energy_above_hull_meV_per_atom": 34, "magnetic_order": "none"}, "notes_on_the_results": {"notes": ["The plasma frequency is 4.06 eV along c, 3.63 along a and 3.63 along b, with a root mean square of 3.78. On their own k-mesh, these sums have 0.71 states per eV and atom at the Fermi level.", "The resistivity times λ is 13.0 × 10⁻¹⁶ Ω m² along c, 16.0 along b and 16.5 along a, with a harmonic mean of 15.0."]}, "run_times": {"this_property": ["r²SCAN single point with band energies, 12 runs (16 atoms, 150 k-points): from 24 s (bands at 45 k-points) to 3.4 min (bands at 629 k-points) on 16 vCPUs, summing to 24 min.", "BoltzTraP2, band interpolation and Boltzmann transport, 5 runs (16 atoms): from 3 s (9 bands, 45 irreducible k-points) to 18 s (10 bands, 1,889 irreducible k-points) on 4 vCPUs (Intel Xeon), summing to 34 s.", "Together these used 6.4 vCPU-hours."]}}